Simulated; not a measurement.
{"formula": "Mn2P2O7", "space_group": "C2/m", "property": "relaxed structure and ground state", "method": {"name": "PBE", "program": "dft", "in_general": "The crystal is relaxed with density functional theory in a plane-wave PAW code, using PBE, a GGA functional, with spin. DFT starts from a learned potential's guess (PET-MAD or PET-OMat) where that lies near the starting structure, and from the starting structure too where the guess goes far. A few collinear magnetic orders are tried wherever a moment survives, and the relaxation keeps the starting symmetry unless such an order lowers it. All this is at 0 K, for perfectly ordered crystals, without zero-point energy, spin–orbit coupling, a Hubbard U or long-range dispersion forces."}, "structure": {"cell": {"a": 6.721, "b": 8.633, "c": 4.603, "beta": 103.28}, "sites": [["Mn", "4g", 0, 0.3099, 0], ["P", "4i", 0.215, 0, 0.4068], ["O", "2c", 0, 0, 0.5], ["O", "4i", 0.3742, 0, 0.7066], ["O", "8j", 0.223, 0.148, 0.2233]], "relaxed_in": "PBE", "starting_structure": "a calculated one from the Materials Project", "before_relaxation": {"space_group": "C2/m", "cell": {"a": 6.617, "b": 8.546, "c": 4.537, "beta": 102.53}, "sites": [["Mn", "4g", 0, 0.3089, 0], ["P", "4i", 0.2167, 0, 0.4089], ["O", "2c", 0, 0, 0.5], ["O", "4i", 0.3733, 0, 0.7079], ["O", "8j", 0.2259, 0.1477, 0.2252]]}}, "values": {"volume_Å3_per_atom": 11.81, "density_g_per_cm3": 3.63, "formation_energy_eV_per_atom": -1.951, "band_gap_eV": 2.56, "least_direct_gap_eV": 2.56, "magnetic_order": "antiferromagnetic", "net_spin_moment_μB_per_formula_unit": 0.0, "largest_atomic_spin_moment_μB": 4.15}, "notes_on_the_results": {"notes": ["Relaxed Mn₂P₂O₇: space group C2/m, 11 atoms in the primitive cell, 11.81 Å³ per atom, 3.63 g/cm³", "Neighbours: Mn has 6 O (2 at 2.13, 2 at 2.17 and 2 at 2.35 Å). P has 4 O (3 at 1.54 and 1 at 1.60 Å). O1 has 2 P at 1.60 Å (180° apart). O2 has 1 P at 1.54 Å and 2 Mn at 2.17 Å. O3 has 1 P at 1.54 Å and 2 Mn at 2.13 and 2.35 Å. The shortest Mn–Mn distance is 3.28 Å.", "Formation energy: −1.951 eV per atom, from α-Mn (space group I-43m, taken as ferrimagnetic, unlike the real metal), black P (space group Cmce; measured enthalpies start from red P or else from white P, which lies higher) and O₂ molecules.", "Magnetism: antiferromagnetic, with no net moment. Spins are opposed in all of the Mn–Mn pairs at 3.28 Å and in all at 3.52 Å. The moments within atomic spheres, whose radii are about 0.4 of each atom's shortest bond and so grow with it, are Mn ±4.15 μB.", "This is the lowest state found from 12 collinear starts. On the structure relaxed from parallel spins, rougher runs with fewer k-points give the states these energies in meV per Mn, by the share of Mn–Mn pairs that are opposed: this order (all at 3.31 Å, all at 3.51 Å and all at 4.60 Å), −14.1; all at 3.31 Å, none at 3.51 Å and none at 4.60 Å, −11.8; all at 3.31 Å, all at 3.51 Å and none at 4.60 Å, −11.6; all at 3.31 Å, half at 3.51 Å and none at 4.60 Å, −9.1; parallel, 0. With each relaxed and with the full k-points, this state lies 14.6 meV per Mn below parallel spins. The list leaves out further states, from −8.7 up.", "Band gap (PBE): 2.56 eV, direct. That is in the zone of the magnetic cell, which is twice as large as the crystal's primitive cell and folds its bands."]}, "run_times": {"this_calculation": ["PBE single point, 15 runs (spin-polarised): from 4 s (11 atoms, 48 k-points, light settings) to 10 s (11 atoms, 288 k-points) on 4 vCPUs, summing to 88 s.", "PBE single point (22 atoms, 144 k-points, spin-polarised): 7 s on 16 vCPUs (AMD EPYC).", "PBE relaxation (11 atoms, 80 k-points, spin-polarised, 7 steps): 9 s on 4 vCPUs (AMD EPYC).", "PBE relaxation (22 atoms, 144 k-points, spin-polarised, 5 steps): 39 s on 16 vCPUs (Intel Xeon).", "PBE single point with band energies, 2 runs (22 atoms, 144 k-points, spin-polarised): 7 s (bands at 5 k-points) and 49 s (bands at 75 k-points) on 16 vCPUs.", "Together these used 34 vCPU-minutes."]}}